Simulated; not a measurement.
{"formula": "Sr2BiNbO6", "space_group": "Pn-3", "property": "Bader charges", "method": {"name": "r²SCAN, with Bader's analysis of the density", "program": "our DFT code", "known_error": "In our tests on over 100 crystals, our DFT code's and VASP's mean charges of an element differed by 0.01 e in the median, and by about 0.3 e at most, in perchlorates, where our DFT code's match a calculation with all the electrons."}, "notes": ["A Bader charge is not an oxidation state: in a salt it's usually smaller, and in an alloy it also counts how the atoms share the space.", "Our own script averages the atoms' charges, and gives any maximum of the density on a bond between two like atoms of a non-metal or metalloid to those atoms.", "The values leave out spin–orbit coupling.", "The remaining notes are on the crystal's structure and ground state.", "With spin–orbit coupling a gap in r²SCAN is usually too narrow, so it needn't be nearer the real one than the gap without."], "caution": "The crystal's structure or ground state is in some doubt; see the notes after the results.", "values": {"mean_charges_e": {"Sr": 1.65, "Bi": 1.93, "Nb": 2.85, "O": -1.35}, "mean_basin_volumes_Å3": {"Sr": 17.3, "Bi": 16.9, "Nb": 8.9, "O": 14.8}}, "structure": {"origin_choice": 2, "cell": {"a": 8.419}, "sites": [["Sr", "2a", 0.25, 0.25, 0.25], ["Sr", "6d", 0.25, 0.75, 0.75], ["Bi", "4b", 0, 0, 0], ["Nb", "4c", 0.5, 0.5, 0.5], ["O", "24h", 0.0364, 0.5449, 0.7703]], "relaxed_in": "r²SCAN", "starting_structure": "a calculated one from the Materials Project"}, "ground_state": {"method": "r²SCAN", "program": "our DFT code", "energy_above_hull_meV_per_atom": 78, "magnetic_order": "none"}, "notes_on_the_results": {"notes": ["The remaining notes are on the crystal's structure and ground state.", "The ground state's band edges weren't searched for again with spin–orbit coupling, so its gap with that may be too wide.", "Without spin–orbit coupling, a wide gap in r²SCAN of an oxide of Bi is typically within about 10% of the measured edge of absorption."]}, "run_times": {"this_property": ["Our DFT code, r²SCAN single point with Bader charges (40 atoms, 5×5×5 k-mesh): 19 s on 16 vCPUs (Intel Xeon)."]}}